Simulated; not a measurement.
{"material": "amorphous Al₀.₇Ta₀.₃O₁.₈ on Si", "family": "amorphous insulators on silicon, germanium and other cubic channels", "design": {"channel": "Si", "host": "Al", "guest": "Ta", "share": 0.3, "nitrogen": 0}, "what": "one periodic stack of amorphous Al₀.₇Ta₀.₃O₁.₈ and Si(001), with two interfaces", "formula": "Al31Ta13O95Si88", "method": "A stack is periodic, with two abrupt interfaces on Si(001), and has no native oxide, interlayer, hydrogen or fixed charge. The insulator has just enough extra anions to take the electrons of the faces' cut bonds. The insulator was melted and quenched between the faces by the learned potential PET-MAD, with every mass set to 25 u, under restraints that keep the channel whole, its back bonds free of anions, the anions apart and the film unpolarised. Then r²SCAN relaxed it for up to about eight steps at one k-point, with the channel's inner planes held, and lined up the two sides by the potentials at their atoms. The insulator's edges are medians over 6 cells of the glass alone, which PET-MAD quenched and r²SCAN relaxed. They are from PBE0 with 1/ε∞ of exact exchange, in one snapshot of PET-MAD's zero-point and 300 K vibrations. The channel's edges are HSE06's at r²SCAN's lattice, with the valence edge raised as spin–orbit coupling raises r²SCAN's. The code is our DFT code, but for the channel's lattice and spin–orbit shift and the glass's ε∞, which are VASP's.", "check_against_measurements": {"summary": "This method failed its check, against internal photoemission from one group on 12 channels and photoemission from seven groups on silicon. Between channels, a change in the insulator's conduction edge over the channel's valence edge was 0.68 eV off (root mean square), where 0.5 was allowed and predicting no change gives 0.70. A change of insulator was 0.69 eV off for electrons, against 0.64, and 0.87 for holes, against 0.92. Without silica, both were about twice as far off as predicting no change. Against internal photoemission, the conduction edges of insulators other than silica lay 0.5 eV too low on silicon, on average, and 0.5 eV too high on germanium. Barriers for holes were 0.7 eV too high on average, and Al₂O₃'s and HfO₂'s on silicon 0.9 to 2.3 eV too high. Nine of the alloy channels weren't compared, SiGe among them. The channel's gap, which the barrier for electrons subtracts, is unchecked, as are the density, the permittivity and the bonds.", "properties": {}}, "caveats": ["The potential feels no long-range field, and it sets where the ions near the interface end up, and so the interface's dipole. Melting eight pairs again in r²SCAN moved their mean barriers by up to 0.7 eV, and the standard errors leave that out.", "A stack has a gap if r²SCAN gives it over 0.3 eV at its one k-point. The others are averaged in, and the mean is unsound if they are the majority.", "By our own rule, a cell is partly crystallised if its cations' strongest Bragg peak is over half a perfect crystal's. Glassy ones have 0.15 to 0.4 of it, and some lie between.", "The hybrid's gaps of these glasses can miss those of real films by about 2 eV either way. Silica's is 9.9 eV against a measured 8.9 (Afanas'ev and Stesmans, 2000)."], "why_null": "On silicon, melts by this potential put the conduction edges of Al₂O₃, AlN and ZrO₂ 0.9 to 1.7 eV below those from internal photoemission, so such melts' barriers are left null where the cations are mostly Al or mostly Zr.", "against_photoemission": "This very pair wasn't compared. In the check's Al₂O₃ on Si, the insulator's conduction edge over the channel's valence edge is 1.37 eV below the median of 4 series of measurements (whose values span 0.6 eV), and the barrier for holes is 1.87 eV above the median of 6 series of measurements (whose values span 1.0 eV). This design may miss by another amount.", "this_stack": {"electron_barrier_ev": null, "hole_barrier_ev": null, "r2scan_gap_at_one_k_point_ev": 1.075}, "mean_of_all_stacks": {"electron_barrier_ev": null, "hole_barrier_ev": null, "percent_with_a_gap": 90.0}, "partly_crystallised": false, "strongest_bragg_peak_of_the_cations": 0.19, "mean_atom_of_the_channel_faces": {"bonds_to_insulator_anions": 2.0, "bonds_to_insulator_cations": 0.0, "bonds_along_the_face": 0.0, "share_with_under_four_bonds": 0.0}, "largest_force_left_ev_angstrom": 0.14, "quench_ps": 14.4, "structure_from_learned_potential": {"lattice_angstrom": [[10.88, 0.0, 0.0], [0.0, 10.88, 0.0], [0.0, 0.0, 31.602]], "sites_fractional": [["Si", 0.9784, 0.9762, 0.424], ["Si", 0.2718, 0.278, 0.4314], ["Si", 0.0289, 0.5282, 0.4283], ["Si", 0.237, 0.7319, 0.4337], ["Si", 0.528, 0.0283, 0.4259], ["Si", 0.7403, 0.2237, 0.4322], ["Si", 0.4837, 0.4774, 0.4317], ["Si", 0.7828, 0.7683, 0.4299], ["Si", 0.1299, 0.3793, 0.387], ["Si", 0.3786, 0.1342, 0.3871], ["Si", 0.1321, 0.8711, 0.3873], ["Si", 0.3796, 0.6261, 0.3898], ["Si", 0.6318, 0.3727, 0.3902], ["Si", 0.8728, 0.1227, 0.3846], ["Si", 0.6324, 0.8749, 0.3881], ["Si", 0.8836, 0.6285, 0.3855], ["Si", 0.0023, 0.2521, 0.345], ["Si", 0.2531, 0.0034, 0.3454], ["Si", 0.0049, 0.7533, 0.3428], ["Si", 0.2545, 0.5038, 0.3443], ["Si", 0.5044, 0.2556, 0.3441], ["Si", 0.7496, 0.9985, 0.3426], ["Si", 0.5025, 0.751, 0.3459], ["Si", 0.7516, 0.501, 0.3457], ["Si", 0.125, 0.125, 0.3012], ["Si", 0.375, 0.375, 0.3012], ["Si", 0.125, 0.625, 0.3012], ["Si", 0.375, 0.875, 0.3012], ["Si", 0.625, 0.125, 0.3012], ["Si", 0.875, 0.375, 0.3012], ["Si", 0.625, 0.625, 0.3012], ["Si", 0.875, 0.875, 0.3012], ["Si", 0.0, 0.0, 0.2582], ["Si", 0.25, 0.25, 0.2582], ["Si", 0.0, 0.5, 0.2582], ["Si", 0.25, 0.75, 0.2582], ["Si", 0.5, 0.0, 0.2582], ["Si", 0.75, 0.25, 0.2582], ["Si", 0.5, 0.5, 0.2582], ["Si", 0.75, 0.75, 0.2582], ["Si", 0.125, 0.375, 0.2152], ["Si", 0.375, 0.125, 0.2152], ["Si", 0.125, 0.875, 0.2152], ["Si", 0.375, 0.625, 0.2152], ["Si", 0.625, 0.375, 0.2152], ["Si", 0.875, 0.125, 0.2152], ["Si", 0.625, 0.875, 0.2152], ["Si", 0.875, 0.625, 0.2152], ["Si", 0.0, 0.25, 0.1721], ["Si", 0.25, 0.0, 0.1721], ["Si", 0.0, 0.75, 0.1721], ["Si", 0.25, 0.5, 0.1721], ["Si", 0.5, 0.25, 0.1721], ["Si", 0.75, 0.0, 0.1721], ["Si", 0.5, 0.75, 0.1721], ["Si", 0.75, 0.5, 0.1721], ["Si", 0.125, 0.125, 0.1291], ["Si", 0.375, 0.375, 0.1291], ["Si", 0.125, 0.625, 0.1291], ["Si", 0.375, 0.875, 0.1291], ["Si", 0.625, 0.125, 0.1291], ["Si", 0.875, 0.375, 0.1291], ["Si", 0.625, 0.625, 0.1291], ["Si", 0.875, 0.875, 0.1291], ["Si", 0.0029, 0.0004, 0.0857], ["Si", 0.2527, 0.2452, 0.0866], ["Si", 0.9995, 0.5048, 0.0884], ["Si", 0.2464, 0.7504, 0.0847], ["Si", 0.5031, 0.001, 0.085], ["Si", 0.7451, 0.2501, 0.086], ["Si", 0.4952, 0.5048, 0.0856], ["Si", 0.7451, 0.7539, 0.0861], ["Si", 0.1256, 0.3776, 0.0486], ["Si", 0.3793, 0.1253, 0.0418], ["Si", 0.1288, 0.8801, 0.0405], ["Si", 0.3667, 0.6241, 0.0401], ["Si", 0.6191, 0.3791, 0.0438], ["Si", 0.8707, 0.121, 0.0444], ["Si", 0.6252, 0.8771, 0.0398], ["Si", 0.8749, 0.6296, 0.0464], ["Si", 0.975, 0.2774, 0.01], ["Si", 0.2801, 0.9814, 0.9973], ["Si", 0.9806, 0.7674, 0.0027], ["Si", 0.2605, 0.469, 0.9994], ["Si", 0.4802, 0.2743, 0.9994], ["Si", 0.7778, 0.9787, 0.9972], ["Si", 0.4789, 0.7657, 0.9994], ["Si", 0.7681, 0.4867, 0.0053], ["Al", 0.3594, 0.9079, 0.5001], ["O", 0.024, 0.3035, 0.5295], ["O", 0.4059, 0.1754, 0.7112], ["O", 0.9634, 0.9157, 0.6074], ["O", 0.4404, 0.0225, 0.7967], ["O", 0.6115, 0.5016, 0.8039], ["O", 0.0721, 0.7264, 0.7833], ["O", 0.6769, 0.9215, 0.8188], ["Al", 0.8575, 0.2585, 0.737], ["O", 0.0309, 0.6972, 0.9615], ["Ta", 0.7875, 0.487, 0.8076], ["O", 0.5232, 0.2531, 0.793], ["O", 0.2732, 0.2342, 0.784], ["O", 0.7547, 0.0384, 0.9509], ["O", 0.142, 0.678, 0.628], ["Al", 0.4301, 0.0236, 0.856], ["O", 0.2784, 0.7167, 0.738], ["O", 0.5839, 0.0225, 0.6595], ["O", 0.2198, 0.4765, 0.5726], ["O", 0.8551, 0.1324, 0.7791], ["O", 0.9356, 0.9246, 0.7973], ["O", 0.6317, 0.9547, 0.7387], ["Ta", 0.7046, 0.1426, 0.6572], ["Ta", 0.1066, 0.1265, 0.5107], ["O", 0.0489, 0.2407, 0.9675], ["Al", 0.0831, 0.293, 0.6947], ["O", 0.3777, 0.3781, 0.4452], ["O", 0.3164, 0.8548, 0.6715], ["O", 0.2889, 0.0859, 0.8675], ["O", 0.8148, 0.9939, 0.674], ["Al", 0.839, 0.3953, 0.8934], ["O", 0.2102, 0.1814, 0.568], ["Al", 0.8917, 0.377, 0.5017], ["O", 0.3793, 0.8715, 0.9859], ["O", 0.7906, 0.4364, 0.6065], ["O", 0.8188, 0.7839, 0.736], ["O", 0.2491, 0.8774, 0.5886], ["O", 0.5622, 0.7958, 0.6821], ["O", 0.0156, 0.0496, 0.9108], ["O", 0.974, 0.0687, 0.5425], ["Al", 0.8727, 0.0305, 0.5819], ["O", 0.5637, 0.0753, 0.8842], ["O", 0.8262, 0.4051, 0.7581], ["O", 0.7242, 0.5445, 0.9604], ["O", 0.3683, 0.3709, 0.9863], ["O", 0.7015, 0.6915, 0.5687], ["O", 0.5203, 0.4682, 0.5709], ["O", 0.1817, 0.4835, 0.9525], ["O", 0.9442, 0.6256, 0.6007], ["O", 0.2372, 0.0076, 0.5183], ["Al", 0.2014, 0.8447, 0.714], ["Al", 0.2318, 0.228, 0.8424], ["O", 0.5342, 0.6979, 0.9579], ["O", 0.6317, 0.1247, 0.4446], ["O", 0.7007, 0.7946, 0.9001], ["Al", 0.1651, 0.0938, 0.9099], ["O", 0.9683, 0.4791, 0.4706], ["O", 0.5155, 0.6106, 0.8751], ["Al", 0.9162, 0.7683, 0.7794], ["O", 0.4486, 0.9643, 0.5475], ["Ta", 0.4991, 0.3814, 0.8299], ["Al", 0.5167, 0.6562, 0.6561], ["Ta", 0.5875, 0.8585, 0.5618], ["O", 0.7711, 0.4767, 0.5221], ["O", 0.792, 0.248, 0.9133], ["O", 0.2854, 0.7825, 0.4784], ["Al", 0.282, 0.7624, 0.6229], ["Al", 0.8977, 0.3297, 0.6259], ["O", 0.8119, 0.2644, 0.4744], ["O", 0.3754, 0.0651, 0.6253], ["O", 0.1326, 0.6277, 0.4435], ["O", 0.1384, 0.4629, 0.802], ["Al", 0.4547, 0.7269, 0.844], ["Al", 0.065, 0.5847, 0.927], ["Ta", 0.982, 0.7778, 0.6381], ["Al", 0.6263, 0.209, 0.9113], ["O", 0.6357, 0.5637, 0.6386], ["O", 0.0593, 0.8177, 0.6888], ["Al", 0.5559, 0.9109, 0.7837], ["O", 0.7248, 0.209, 0.7092], ["O", 0.5001, 0.8208, 0.611], ["Ta", 0.0395, 0.0657, 0.7753], ["Al", 0.658, 0.9366, 0.876], ["O", 0.812, 0.7409, 0.6512], ["Al", 0.2375, 0.386, 0.7657], ["O", 0.8811, 0.8756, 0.4444], ["O", 0.7974, 0.0308, 0.8691], ["O", 0.8766, 0.8677, 0.9891], ["O", 0.0442, 0.3878, 0.6105], ["O", 0.5481, 0.2252, 0.9581], ["O", 0.7433, 0.6944, 0.4735], ["Al", 0.1396, 0.3273, 0.5685], ["Ta", 0.3389, 0.208, 0.6577], ["O", 0.5404, 0.7554, 0.5176], ["Ta", 0.6472, 0.6393, 0.9141], ["O", 0.1718, 0.1949, 0.6624], ["O", 0.098, 0.6379, 0.8763], ["O", 0.3758, 0.473, 0.7755], ["Al", 0.8075, 0.0173, 0.8143], ["O", 0.8713, 0.3798, 0.996], ["O", 0.8694, 0.3702, 0.8398], ["O", 0.4567, 0.9656, 0.4636], ["O", 0.0242, 0.2038, 0.7375], ["O", 0.366, 0.3568, 0.6307], ["O", 0.0424, 0.0532, 0.462], ["Ta", 0.4135, 0.6303, 0.7545], ["Al", 0.4588, 0.9236, 0.6536], ["Ta", 0.6569, 0.6019, 0.5136], ["O", 0.0965, 0.1361, 0.8224], ["O", 0.3137, 0.6723, 0.8246], ["O", 0.3401, 0.354, 0.8497], ["O", 0.2439, 0.0442, 0.9536], ["O", 0.5879, 0.3302, 0.876], ["O", 0.9791, 0.4476, 0.9168], ["Al", 0.2982, 0.0233, 0.5735], ["O", 0.8586, 0.6422, 0.8075], ["Al", 0.1001, 0.3469, 0.9315], ["O", 0.16, 0.2552, 0.8933], ["Ta", 0.7215, 0.8682, 0.6979], ["O", 0.5434, 0.5273, 0.4761], ["Al", 0.0883, 0.5457, 0.6013], ["Ta", 0.1491, 0.623, 0.8212], ["Al", 0.6262, 0.4186, 0.6099], ["O", 0.7527, 0.5306, 0.881], ["O", 0.1887, 0.3943, 0.7146], ["O", 0.9282, 0.3219, 0.6807], ["Al", 0.4122, 0.163, 0.767], ["Al", 0.8675, 0.095, 0.9139], ["O", 0.4828, 0.5846, 0.7055], ["O", 0.2078, 0.2342, 0.4751], ["O", 0.1616, 0.9698, 0.7479], ["O", 0.4781, 0.8713, 0.8645], ["Al", 0.3751, 0.4846, 0.5949], ["O", 0.5076, 0.752, 0.7883], ["O", 0.7254, 0.9634, 0.5709], ["O", 0.6123, 0.271, 0.632], ["O", 0.8429, 0.1721, 0.6142], ["Al", 0.7782, 0.6113, 0.6121], ["O", 0.3793, 0.6267, 0.6245]]}, "structure_after_r2scan": {"lattice_angstrom": [[10.88, 0.0, 0.0], [0.0, 10.88, 0.0], [0.0, 0.0, 31.602]], "sites_fractional": [["Si", 0.9793, 0.9799, 0.4197], ["Si", 0.2714, 0.2777, 0.4332], ["Si", 0.0294, 0.5307, 0.4271], ["Si", 0.2354, 0.7344, 0.4302], ["Si", 0.5231, 0.0339, 0.4275], ["Si", 0.7393, 0.2248, 0.4302], ["Si", 0.4822, 0.4769, 0.4316], ["Si", 0.7857, 0.7753, 0.4263], ["Si", 0.1298, 0.378, 0.3882], ["Si", 0.3767, 0.1366, 0.3874], ["Si", 0.1327, 0.8731, 0.385], ["Si", 0.3793, 0.6247, 0.3894], ["Si", 0.6299, 0.3741, 0.39], ["Si", 0.8705, 0.1253, 0.3824], ["Si", 0.6255, 0.8771, 0.3895], ["Si", 0.8829, 0.6288, 0.3845], ["Si", 0.0034, 0.2533, 0.3443], ["Si", 0.2548, 0.0054, 0.3445], ["Si", 0.0046, 0.7532, 0.3418], ["Si", 0.2535, 0.5018, 0.3443], ["Si", 0.5035, 0.2558, 0.3439], ["Si", 0.7462, 0.9968, 0.3426], ["Si", 0.5019, 0.7505, 0.3456], ["Si", 0.7506, 0.5008, 0.3451], ["Si", 0.125, 0.125, 0.3012], ["Si", 0.375, 0.375, 0.3012], ["Si", 0.125, 0.625, 0.3012], ["Si", 0.375, 0.875, 0.3012], ["Si", 0.625, 0.125, 0.3012], ["Si", 0.875, 0.375, 0.3012], ["Si", 0.625, 0.625, 0.3012], ["Si", 0.875, 0.875, 0.3012], ["Si", 0.0, 0.0, 0.2582], ["Si", 0.25, 0.25, 0.2582], ["Si", 0.0, 0.5, 0.2582], ["Si", 0.25, 0.75, 0.2582], ["Si", 0.5, 0.0, 0.2582], ["Si", 0.75, 0.25, 0.2582], ["Si", 0.5, 0.5, 0.2582], ["Si", 0.75, 0.75, 0.2582], ["Si", 0.125, 0.375, 0.2152], ["Si", 0.375, 0.125, 0.2152], ["Si", 0.125, 0.875, 0.2152], ["Si", 0.375, 0.625, 0.2152], ["Si", 0.625, 0.375, 0.2152], ["Si", 0.875, 0.125, 0.2152], ["Si", 0.625, 0.875, 0.2152], ["Si", 0.875, 0.625, 0.2152], ["Si", 0.0, 0.25, 0.1721], ["Si", 0.25, 0.0, 0.1721], ["Si", 0.0, 0.75, 0.1721], ["Si", 0.25, 0.5, 0.1721], ["Si", 0.5, 0.25, 0.1721], ["Si", 0.75, 0.0, 0.1721], ["Si", 0.5, 0.75, 0.1721], ["Si", 0.75, 0.5, 0.1721], ["Si", 0.125, 0.125, 0.1291], ["Si", 0.375, 0.375, 0.1291], ["Si", 0.125, 0.625, 0.1291], ["Si", 0.375, 0.875, 0.1291], ["Si", 0.625, 0.125, 0.1291], ["Si", 0.875, 0.375, 0.1291], ["Si", 0.625, 0.625, 0.1291], ["Si", 0.875, 0.875, 0.1291], ["Si", 0.0043, 0.9972, 0.0858], ["Si", 0.2532, 0.2437, 0.0872], ["Si", 0.9997, 0.5043, 0.0879], ["Si", 0.2453, 0.7492, 0.0849], ["Si", 0.5029, 0.9992, 0.0854], ["Si", 0.7461, 0.2484, 0.0866], ["Si", 0.4957, 0.5028, 0.0861], ["Si", 0.747, 0.7508, 0.0861], ["Si", 0.123, 0.3718, 0.0489], ["Si", 0.3757, 0.1198, 0.0423], ["Si", 0.1262, 0.875, 0.0394], ["Si", 0.3626, 0.618, 0.0411], ["Si", 0.617, 0.3737, 0.0447], ["Si", 0.8686, 0.1153, 0.0455], ["Si", 0.6221, 0.8708, 0.0405], ["Si", 0.8734, 0.6257, 0.0447], ["Si", 0.9744, 0.2677, 0.0106], ["Si", 0.2798, 0.9745, 0.9974], ["Si", 0.9764, 0.7652, 0.0008], ["Si", 0.26, 0.4602, 0.0006], ["Si", 0.4781, 0.2671, 0.0013], ["Si", 0.7724, 0.9742, 0.9993], ["Si", 0.4741, 0.7583, 0.0012], ["Si", 0.7677, 0.4756, 0.0062], ["Al", 0.3363, 0.9237, 0.4975], ["O", 0.0176, 0.3034, 0.5288], ["O", 0.3833, 0.1394, 0.713], ["O", 0.9398, 0.9239, 0.5984], ["O", 0.4426, 0.0013, 0.797], ["O", 0.5947, 0.4821, 0.8072], ["O", 0.0654, 0.6881, 0.7882], ["O", 0.6679, 0.8955, 0.8213], ["Al", 0.8217, 0.2248, 0.7538], ["O", 0.0245, 0.6954, 0.9584], ["Ta", 0.7735, 0.4756, 0.8128], ["O", 0.5106, 0.2386, 0.7947], ["O", 0.2683, 0.2144, 0.7845], ["O", 0.7429, 0.0396, 0.9534], ["O", 0.1536, 0.6599, 0.6283], ["Al", 0.4243, 0.0021, 0.8567], ["O", 0.2605, 0.7142, 0.7368], ["O", 0.577, 0.0452, 0.6534], ["O", 0.2172, 0.4623, 0.5751], ["O", 0.8397, 0.1079, 0.7928], ["O", 0.9343, 0.8993, 0.8018], ["O", 0.6368, 0.9094, 0.7365], ["Ta", 0.708, 0.1513, 0.663], ["Ta", 0.0876, 0.1266, 0.5087], ["O", 0.0473, 0.2281, 0.9677], ["Al", 0.0402, 0.2387, 0.6913], ["O", 0.3774, 0.3785, 0.4473], ["O", 0.3265, 0.8515, 0.674], ["O", 0.2859, 0.0756, 0.8664], ["O", 0.8152, 0.9958, 0.6758], ["Al", 0.8374, 0.3785, 0.8952], ["O", 0.1846, 0.1679, 0.5695], ["Al", 0.8912, 0.3803, 0.4994], ["O", 0.3789, 0.8649, 0.9845], ["O", 0.7917, 0.4452, 0.6025], ["O", 0.8502, 0.7728, 0.7322], ["O", 0.1923, 0.8678, 0.5991], ["O", 0.5894, 0.8086, 0.6659], ["O", 0.0147, 0.0374, 0.9089], ["O", 0.9406, 0.0726, 0.5329], ["Al", 0.8422, 0.0323, 0.5736], ["O", 0.5572, 0.0475, 0.8871], ["O", 0.8024, 0.3806, 0.7644], ["O", 0.7212, 0.5239, 0.9596], ["O", 0.3683, 0.3647, 0.9857], ["O", 0.6891, 0.6899, 0.5673], ["O", 0.5073, 0.4418, 0.581], ["O", 0.1788, 0.4739, 0.9536], ["O", 0.9548, 0.6337, 0.5934], ["O", 0.2025, 0.9934, 0.5212], ["Al", 0.1982, 0.8468, 0.7106], ["Al", 0.2253, 0.2182, 0.8417], ["O", 0.5279, 0.6834, 0.9599], ["O", 0.6326, 0.1261, 0.4442], ["O", 0.6909, 0.7647, 0.9005], ["Al", 0.1635, 0.0854, 0.9103], ["O", 0.9732, 0.4813, 0.4701], ["O", 0.5001, 0.5852, 0.8774], ["Al", 0.9176, 0.7461, 0.7804], ["O", 0.4091, 0.9513, 0.5489], ["Ta", 0.4939, 0.36, 0.835], ["Al", 0.523, 0.6617, 0.6546], ["Ta", 0.5596, 0.8548, 0.5595], ["O", 0.7732, 0.4831, 0.5189], ["O", 0.7915, 0.227, 0.9103], ["O", 0.2843, 0.7919, 0.474], ["Al", 0.2913, 0.7544, 0.6251], ["Al", 0.8806, 0.3189, 0.6184], ["O", 0.8131, 0.2688, 0.4716], ["O", 0.3497, 0.0544, 0.6266], ["O", 0.131, 0.6325, 0.4419], ["O", 0.1252, 0.4254, 0.7963], ["Al", 0.445, 0.7019, 0.8445], ["Al", 0.061, 0.5722, 0.9289], ["Ta", 0.0119, 0.7938, 0.6249], ["Al", 0.6282, 0.1756, 0.9163], ["O", 0.6477, 0.5746, 0.6396], ["O", 0.0664, 0.8323, 0.679], ["Al", 0.5566, 0.887, 0.7821], ["O", 0.7043, 0.1783, 0.7206], ["O", 0.4536, 0.8142, 0.6082], ["Ta", 0.0256, 0.0462, 0.7784], ["Al", 0.6429, 0.9062, 0.8787], ["O", 0.8359, 0.7458, 0.6464], ["Al", 0.2244, 0.3539, 0.7588], ["O", 0.8837, 0.881, 0.4416], ["O", 0.7904, 0.9888, 0.8762], ["O", 0.874, 0.8685, 0.9863], ["O", 0.0315, 0.3815, 0.6097], ["O", 0.5464, 0.2142, 0.9605], ["O", 0.7511, 0.7041, 0.4714], ["Al", 0.131, 0.3197, 0.5692], ["Ta", 0.296, 0.1856, 0.6635], ["O", 0.5385, 0.7617, 0.5128], ["Ta", 0.6312, 0.6152, 0.9169], ["O", 0.1315, 0.138, 0.6611], ["O", 0.1034, 0.6012, 0.8764], ["O", 0.3474, 0.4601, 0.7589], ["Al", 0.8039, 0.9798, 0.8223], ["O", 0.8697, 0.3686, 0.9957], ["O", 0.8795, 0.3688, 0.8416], ["O", 0.4466, 0.9923, 0.4681], ["O", 0.9807, 0.1763, 0.7392], ["O", 0.3329, 0.3316, 0.6365], ["O", 0.0441, 0.0628, 0.4564], ["Ta", 0.3938, 0.6245, 0.7533], ["Al", 0.4623, 0.9301, 0.6517], ["Ta", 0.6648, 0.6107, 0.5096], ["O", 0.0889, 0.126, 0.8224], ["O", 0.3123, 0.6347, 0.8209], ["O", 0.3275, 0.3527, 0.8474], ["O", 0.2446, 0.0373, 0.9533], ["O", 0.5764, 0.2935, 0.8791], ["O", 0.9735, 0.4358, 0.9194], ["Al", 0.2594, 0.0103, 0.5771], ["O", 0.833, 0.6332, 0.8061], ["Al", 0.098, 0.3364, 0.9327], ["O", 0.1574, 0.2463, 0.8933], ["Ta", 0.7469, 0.8509, 0.6934], ["O", 0.5462, 0.5322, 0.4754], ["Al", 0.0862, 0.5372, 0.6013], ["Ta", 0.1481, 0.5785, 0.8213], ["Al", 0.631, 0.4282, 0.6145], ["O", 0.7348, 0.5018, 0.8799], ["O", 0.1721, 0.3199, 0.7083], ["O", 0.8951, 0.2767, 0.6717], ["Al", 0.4063, 0.1411, 0.7683], ["Al", 0.8653, 0.0748, 0.9156], ["O", 0.4927, 0.6201, 0.7077], ["O", 0.2092, 0.2288, 0.4773], ["O", 0.1472, 0.9587, 0.7486], ["O", 0.4639, 0.8468, 0.8665], ["Al", 0.3646, 0.4627, 0.6033], ["O", 0.4954, 0.7348, 0.7902], ["O", 0.6952, 0.9593, 0.5643], ["O", 0.6342, 0.2973, 0.6457], ["O", 0.8157, 0.1675, 0.6057], ["Al", 0.7869, 0.6213, 0.6093], ["O", 0.3817, 0.6097, 0.6301]]}, "definitions": "The barrier for holes is the channel's valence edge less the insulator's, and that for electrons is the insulator's conduction edge less the channel's. By our own rule, the glass's valence edge passes over one filled level for every 20 anions, which in oxides usually puts it 0.2 to 0.7 eV under the highest, and with nitrogen can put it further. Its conduction edge passes over up to as many empty levels that are spread over fewer than ten atoms.", "run_times": ["r²SCAN and HSE06 on the channel's crystal in our DFT code (8 atoms): 26 s on 16 vCPUs (Intel Xeon).", "melt, quench and vibrations of the glass with PET-MAD, 6 runs (112 atoms): 2,034 to 2,178 s each on 4 vCPUs (AMD EPYC).", "r²SCAN relaxation of the glass in our DFT code, 6 runs (112 atoms): 104 to 454 s each on 16 vCPUs (AMD EPYC, Intel Xeon).", "levels of the glass in our DFT code, once with HSE06 and twice with dielectric-dependent PBE0, 6 runs (112 atoms): 170 to 621 s each on 16 vCPUs (AMD EPYC, Intel Xeon).", "melt and quench of the insulator on the channel with PET-MAD, 10 runs (227 atoms): 922 to 2,918 s each on 16 vCPUs (AMD EPYC).", "r²SCAN relaxation of the stack in our DFT code, 10 runs (227 atoms): 101 to 297 s each on 16 vCPUs (AMD EPYC, Intel Xeon)."]}